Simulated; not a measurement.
{"formula": "CmCd3P3", "space_group": "P6_3/mmc", "property": "electric field gradients and quadrupole couplings", "method": {"name": "r²SCAN", "program": "dft", "known_error": "In our tests on 74 crystals, none a known magnet or with a U, 83 quadrupole couplings lay typically 10% from the measured ones, but small ones can be far off, and in four salts with nearly degenerate d orbitals Fe's Mössbauer splittings were mostly 1.6 to 3 times too large."}, "notes": ["The gradients are for atoms at rest. Vzz is the tensor's principal value of largest size. A site's number counts its element's sites in the structure's order.", "Spin–orbit coupling is left out, which can move the gradients at and beside Cm. In our tests it moved some heavy elements' by next to nothing, and Bi's in Bi₂Se₃ by over half.", "The gradients are those of the magnetic state, whose order, uneven filling of the orbitals or slight distortion can give a site a gradient or an asymmetry that the structure's symmetry forbids. Where it makes a site's atoms differ, the largest is given.", "The remaining notes are on the crystal's structure and ground state.", "Nearly all the compounds of Cm from which the hull is built are copies of like elements' compounds, so a missing competing phase is likelier than usual.", "r²SCAN can choose the wrong magnetic order, or give one to a crystal that really has none."], "structure": {"cell": {"a": 4.26, "c": 21.01}, "sites": [["Cm", "2a", 0, 0, 0], ["Cd", "2c", "1/3", "2/3", 0.25], ["Cd", "4f", "1/3", "2/3", 0.6265], ["P", "2d", "1/3", "2/3", 0.75], ["P", "4f", "1/3", "2/3", 0.0759]], "relaxed_in": "r²SCAN", "starting_structure": "a guess, made by putting other elements into another crystal's structure, with its cell estimated from like compounds, by learned potentials and a fit to DFT's volumes"}, "values": {"sites": {"Cm": {"Vzz_1e21_V_per_m2": null}, "Cd1": {"Vzz_1e21_V_per_m2": 29.3, "asymmetry": 0.0, "Vzz_axis": "along c"}, "Cd2": {"Vzz_1e21_V_per_m2": -3.0, "asymmetry": 0.01, "Vzz_axis": "along c (towards a neighbouring P)"}, "P1": {"Vzz_1e21_V_per_m2": 3.64, "asymmetry": 0.0}, "P2": {"Vzz_1e21_V_per_m2": -1.94, "asymmetry": 0.0}}}, "ground_state": {"method": "r²SCAN", "program": "dft", "energy_above_hull_meV_per_atom": 0, "magnetic_order": "antiferromagnetic"}, "notes_on_the_results": {"notes": ["In 10²¹ V/m², Vzz comes out as +14.0 (asymmetry 0.04) at Cm. That isn't given as a value, since the f shell may be partly filled, and this calculation can't be relied on for which of its orbitals are filled.", "The remaining notes are on the crystal's structure and ground state.", "At its size, the gap in r²SCAN is typically 20 to 40% too narrow, by our tests, and can be under half the real one."]}, "run_times": {"this_property": ["r²SCAN single point with electric field gradients (28 atoms, 100 k-points, spin-polarised): 93 s on 16 vCPUs (Intel Xeon)."]}}